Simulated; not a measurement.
{"formula": "MgCPH6Cl3", "space_group": "P1", "property": "electric field gradients and quadrupole couplings", "method": {"name": "r²SCAN+rVV10", "program": "dft", "known_error": "In our tests on 74 crystals, 83 quadrupole couplings of various elements lay typically 10% from the measured ones, and within 25% four times in five, though small ones can be far off."}, "notes": ["The gradients are for atoms at rest. Vzz is the tensor's principal value of largest size. A coupling is the size of eQVzz/h, for the isotope's tabulated quadrupole moment Q (Stone, IAEA, INDC(NDS)-0833, 2021). A site's number counts its element's sites in the structure's order.", "Our tests had no ²H. Where water or a CH₃, NH₃ or NH₄ group turns, a measured coupling is an average, and can be far smaller.", "The remaining notes are on the crystal's structure and ground state.", "The gap in r²SCAN+rVV10 is typically 20 to 30% too narrow, by our tests."], "structure": {"cell": {"a": 6.273, "b": 7.522, "c": 8.333, "alpha": 62.39, "beta": 93.49, "gamma": 93.46}, "sites": [["Mg", "1a", 0, 0, 0], ["Mg", "1a", 0.504, 0, 0.0014], ["C", "1a", 0.2271, 0.6511, 0.5326], ["C", "1a", 0.8538, 0.3127, 0.3075], ["P", "1a", 0.2155, 0.646, 0.7478], ["P", "1a", 0.6182, 0.2854, 0.4263], ["H", "1a", 0.0216, 0.7173, 0.7652], ["H", "1a", 0.1033, 0.551, 0.5188], ["H", "1a", 0.2051, 0.8041, 0.4261], ["H", "1a", 0.2414, 0.4528, 0.8922], ["H", "1a", 0.3808, 0.7704, 0.7639], ["H", "1a", 0.3839, 0.6033, 0.522], ["H", "1a", 0.4671, 0.4258, 0.3165], ["H", "1a", 0.5227, 0.095, 0.4824], ["H", "1a", 0.6647, 0.3115, 0.5811], ["H", "1a", 0.8142, 0.2885, 0.1896], ["H", "1a", 0.922, 0.4643, 0.2634], ["H", "1a", 0.9672, 0.2026, 0.3982], ["Cl", "1a", 0.2406, 0.7089, 0.1065], ["Cl", "1a", 0.2416, 0.1491, 0.7341], ["Cl", "1a", 0.2757, 0.1384, 0.1482], ["Cl", "1a", 0.7325, 0.8665, 0.8462], ["Cl", "1a", 0.759, 0.8426, 0.2631], ["Cl", "1a", 0.7643, 0.298, 0.8776]], "relaxed_in": "r²SCAN+rVV10", "starting_structure": "a calculated one from the Alexandria database"}, "values": {"sites": {"Mg1": {"Vzz_1e21_V_per_m2": -0.31, "asymmetry": 0.28, "isotope": "25Mg", "quadrupole_coupling_size_MHz": 1.47, "highest_NQR_line_MHz": 0.435}, "Mg2": {"Vzz_1e21_V_per_m2": -0.31, "asymmetry": 0.47, "isotope": "25Mg", "quadrupole_coupling_size_MHz": 1.51, "highest_NQR_line_MHz": 0.435}, "C1": {"Vzz_1e21_V_per_m2": 1.55, "asymmetry": 0.27}, "C2": {"Vzz_1e21_V_per_m2": 1.85, "asymmetry": 0.21}, "P1": {"Vzz_1e21_V_per_m2": -0.75, "asymmetry": 0.43}, "P2": {"Vzz_1e21_V_per_m2": 0.96, "asymmetry": 0.44}, "H1": {"Vzz_1e21_V_per_m2": 1.62, "asymmetry": 0.02, "isotope": "2H", "quadrupole_coupling_size_MHz": 0.112, "highest_NQR_line_MHz": 0.085}, "H2": {"Vzz_1e21_V_per_m2": 2.86, "asymmetry": 0.03, "isotope": "2H", "quadrupole_coupling_size_MHz": 0.198, "highest_NQR_line_MHz": 0.15}, "H3": {"Vzz_1e21_V_per_m2": 2.71, "asymmetry": 0.03, "isotope": "2H", "quadrupole_coupling_size_MHz": 0.187, "highest_NQR_line_MHz": 0.142}, "H4": {"Vzz_1e21_V_per_m2": 1.54, "asymmetry": 0.0, "isotope": "2H", "quadrupole_coupling_size_MHz": 0.107, "highest_NQR_line_MHz": 0.08}, "H5": {"Vzz_1e21_V_per_m2": 1.66, "asymmetry": 0.03, "isotope": "2H", "quadrupole_coupling_size_MHz": 0.115, "highest_NQR_line_MHz": 0.087}, "H6": {"Vzz_1e21_V_per_m2": 2.83, "asymmetry": 0.03, "isotope": "2H", "quadrupole_coupling_size_MHz": 0.196, "highest_NQR_line_MHz": 0.148}, "H7": {"Vzz_1e21_V_per_m2": 1.58, "asymmetry": 0.02, "isotope": "2H", "quadrupole_coupling_size_MHz": 0.109, "highest_NQR_line_MHz": 0.082}, "H8": {"Vzz_1e21_V_per_m2": 1.8, "asymmetry": 0.02, "isotope": "2H", "quadrupole_coupling_size_MHz": 0.125, "highest_NQR_line_MHz": 0.094}, "H9": {"Vzz_1e21_V_per_m2": 1.55, "asymmetry": 0.01, "isotope": "2H", "quadrupole_coupling_size_MHz": 0.107, "highest_NQR_line_MHz": 0.081}, "H10": {"Vzz_1e21_V_per_m2": 2.69, "asymmetry": 0.03, "isotope": "2H", "quadrupole_coupling_size_MHz": 0.186, "highest_NQR_line_MHz": 0.141}, "H11": {"Vzz_1e21_V_per_m2": 2.72, "asymmetry": 0.02, "isotope": "2H", "quadrupole_coupling_size_MHz": 0.188, "highest_NQR_line_MHz": 0.142}, "H12": {"Vzz_1e21_V_per_m2": 2.8, "asymmetry": 0.03, "isotope": "2H", "quadrupole_coupling_size_MHz": 0.193, "highest_NQR_line_MHz": 0.146}, "Cl1": {"Vzz_1e21_V_per_m2": -4.7, "asymmetry": 0.34, "Vzz_axis": "at 68° to the line to its nearest atom, an H", "isotope": "35Cl", "quadrupole_coupling_size_MHz": 9.29, "highest_NQR_line_MHz": 4.74}, "Cl2": {"Vzz_1e21_V_per_m2": -5.34, "asymmetry": 0.34, "Vzz_axis": "at 85° to its shortest bond (to Mg)", "isotope": "35Cl", "quadrupole_coupling_size_MHz": 10.6, "highest_NQR_line_MHz": 5.37}, "Cl3": {"Vzz_1e21_V_per_m2": -4.29, "asymmetry": 0.43, "Vzz_axis": "towards a neighbouring H", "isotope": "35Cl", "quadrupole_coupling_size_MHz": 8.47, "highest_NQR_line_MHz": 4.36}, "Cl4": {"Vzz_1e21_V_per_m2": -5.41, "asymmetry": 0.17, "Vzz_axis": "at 84° to the line to its nearest atom, an H", "isotope": "35Cl", "quadrupole_coupling_size_MHz": 10.7, "highest_NQR_line_MHz": 5.37}, "Cl5": {"Vzz_1e21_V_per_m2": -4.89, "asymmetry": 0.49, "Vzz_axis": "at 87° to its shortest bond (to Mg)", "isotope": "35Cl", "quadrupole_coupling_size_MHz": 9.66, "highest_NQR_line_MHz": 5.02}, "Cl6": {"Vzz_1e21_V_per_m2": -4.66, "asymmetry": 0.27, "Vzz_axis": "towards a neighbouring H", "isotope": "35Cl", "quadrupole_coupling_size_MHz": 9.21, "highest_NQR_line_MHz": 4.66}}}, "ground_state": {"method": "r²SCAN+rVV10", "program": "dft", "energy_above_hull_meV_per_atom": 0, "magnetic_order": "none"}, "notes_on_the_results": {"notes": ["By Löwdin's projections, Cl2's p orbital along the axis of Vzz holds 1.97 electrons, and the two across it 1.90 each on average; Cl4's p orbital along the axis of Vzz holds 1.97 electrons, and the two across it 1.89 each on average; Cl5's p orbital along the axis of Vzz holds 1.97 electrons, and the two across it 1.90 each on average. These counts move charge from anions to cations, so they compare only between sites with like neighbours, and to about 0.03 electron. In our tests an imbalance of under 0.2 electron followed the gradient poorly.", "The remaining notes are on the crystal's structure and ground state.", "The crystal's relaxation began in space group P1 with 48 atoms in the primitive cell, and ended within 0.03 Å of a smaller cell in that group."]}, "run_times": {"this_property": ["r²SCAN+rVV10 single point with electric field gradients (24 atoms, 120 k-points): 20 s on 16 vCPUs (Intel Xeon).", "r²SCAN+rVV10 single point (24 atoms, 120 k-points): 40 s on 16 vCPUs (Intel Xeon).", "Together these used 16 vCPU-minutes."]}}